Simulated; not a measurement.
{"material": "amorphous In₉₃Sn₇ oxide", "family": "amorphous oxide semiconductors", "design": {"base": "In", "second": "Sn", "second_percent": 7, "third": null, "third_percent": 0, "fourth": null, "fourth_percent": 0}, "nominal_atomic_percent": {"In": 36.69, "O": 60.55, "Sn": 2.76}, "method": "One cell of this glass, which learned potentials quenched from the melt and DFT then relaxed. One cell's values scatter about the glass's. Springs kept the hot anions from pairing. So fast a quench leaves more disorder than a real glass has, and the composition may really crystallise or unmix. VASP then calculated the cells in r²SCAN+rVV10 at one k-point, without spin. A cell counts as relaxed if no force is over 0.15 eV/Å. A learned potential proposes how the ions follow a strain or a field, and directions in which it slides are pinned. That can leave one cell's modulus a fifth too high. The moduli are Voigt's averages, an upper bound. Neighbours are counted within 1.32 times the cation's usual distance to its three nearest anions, and their means are over the cations. The mean bond length averages each kind of bond's median. The formation energy is from the elements' crystals and molecules, whose runs had their own cutoff and k-meshes, with no correction. The electrons' responses are plain r²SCAN's. ε∞ is from our DFT code, by perturbation theory on a 3×3×3 mesh, with the cells as VASP had relaxed them. The ions' part of κ is VASP's, with Born charges from a finite field at one k-point. The spectrum is VASP's, of independent electrons on a 3×3×3 mesh, with the empty bands raised by HSE06's shift. Tauc's line is fitted where α is 30,000 to 200,000 per cm, and no gap is given where it ends well below the cells' lowest transitions. The index is at 633 nm, from our DFT code's ε∞, with that spectrum's dispersion.", "check_against_measurements": {"summary": "Against measurements on dense films and bulk glasses of oxides and oxynitrides, this method's mean error, and its root-mean-square error in a change, were: density 1% low and 5% (45 cases); Young's modulus 18% low and 21% (29 cases); index 1% high and 3% (34 cases); dielectric constant κ 3% low and 37% (76 cases); Tauc gap 13% low and 23% (31 cases, and 1 with no value). Over amorphous materials of all sorts, they were 1% high and 2% for 50 bond lengths, and 1% high and 13% for 53 coordination numbers. No formation energy or thermal conductivity was compared. Those cases had ε∞ from VASP's finite field at one k-point, so the index and κ with our DFT code's ε∞ haven't been compared with measurements.", "properties": {"density": {"bar": "met", "least_change_taken_as_resolved": "12%"}, "Young's modulus": {"bar": "missed, with an error in a change of 21% (23% among films), against a bar of 11% and 64% for predicting no change", "least_change_taken_as_resolved": "26%"}, "refractive index": {"bar": "missed, with an error in a change of 4.1% among films, against a bar of 3.5% and 19% for predicting no change", "least_change_taken_as_resolved": "7%"}, "dielectric constant κ": {"bar": "missed, with an error in a change of 37% (45% among films), against a bar of 15% and 90% for predicting no change", "least_change_taken_as_resolved": "57%"}, "mean bond length": {"bar": "missed, with an error in a change of 2.7% among films, against a bar of 2% and 22% for predicting no change", "least_change_taken_as_resolved": "4%"}, "mean coordination number": {"bar": "missed, with an error in a change of 13% (15% among films), against a bar of 10% and 69% for predicting no change", "least_change_taken_as_resolved": "17%"}}}, "atoms_in_the_cell": {"In": 36, "O": 60, "Sn": 3}, "density_g_per_cm3": 6.894, "youngs_modulus_gpa": 119.147, "mean_coordination": 5.744, "mean_bond_length_angstrom": 2.162, "formation_energy_ev_per_atom": -1.796, "static_dielectric_constant": 15.299, "refractive_index": 2.192, "bulk_modulus_gpa": 113.836, "shear_modulus_gpa": 44.942, "electronic_dielectric_constant": 4.494, "hse06_gap_between_levels_at_gamma_ev": 2.172, "failures": [], "structure_from_the_learned_potential": {"cubic_cell_side_angstrom": 10.953, "positions_angstrom": {"In": [[5.379, 4.072, 3.04], [3.11, 8.042, 7.88], [3.389, 1.688, 8.265], [1.576, 5.002, 8.485], [6.38, 7.42, 9.072], [0.285, 7.953, 9.759], [3.747, 10.095, 5.354], [5.706, 6.677, 5.679], [8.422, 7.83, 0.788], [9.357, 7.553, 7.048], [10.7, 4.695, 5.093], [4.741, 4.631, 8.37], [5.611, 8.207, 2.476], [2.896, 4.488, 5.47], [5.33, 1.933, 5.614], [8.674, 1.094, 5.225], [0.535, 9.819, 4.879], [2.892, 9.413, 1.872], [8.4, 9.076, 4.161], [0.865, 3.76, 2.221], [8.34, 2.529, 1.704], [6.27, 9.921, 7.211], [2.913, 1.615, 3.276], [3.234, 6.088, 0.312], [8.039, 5.849, 3.385], [9.487, 5.147, 9.684], [8.481, 10.475, 10.133], [7.534, 2.329, 8.895], [2.629, 7.363, 4.35], [7.814, 4.258, 6.363], [5.346, 10.37, 10.313], [0.126, 6.772, 2.32], [10.785, 10.937, 1.713], [0.743, 1.958, 5.96], [6.426, 5.08, 0.222], [4.074, 2.758, 0.227]], "O": [[8.679, 3.937, 8.177], [1.374, 5.798, 4.527], [10.098, 4.878, 2.983], [1.579, 9.321, 8.747], [4.127, 3.155, 6.935], [4.819, 0.526, 4.051], [7.299, 4.273, 1.995], [7.131, 2.234, 6.576], [6.869, 7.532, 4.239], [10.543, 0.183, 6.421], [1.236, 8.429, 3.045], [4.967, 6.118, 9.884], [7.524, 1.68, 3.49], [4.081, 3.103, 4.333], [6.821, 0.245, 8.902], [10.0, 8.46, 5.37], [4.789, 8.474, 6.356], [9.194, 7.544, 2.766], [5.212, 2.176, 1.923], [7.496, 0.821, 0.721], [9.936, 10.735, 3.673], [6.777, 6.746, 1.627], [4.022, 0.989, 10.052], [9.795, 9.527, 0.568], [4.551, 4.69, 1.201], [7.443, 10.429, 5.553], [6.287, 5.581, 7.333], [5.938, 3.415, 9.802], [2.103, 6.785, 9.613], [4.571, 0.368, 6.905], [3.111, 3.724, 9.437], [1.387, 1.431, 7.936], [4.176, 5.916, 4.426], [1.349, 3.023, 4.165], [2.13, 8.72, 5.926], [8.791, 3.248, 10.684], [9.737, 2.845, 5.491], [4.85, 10.289, 1.376], [9.036, 5.834, 5.645], [7.827, 6.275, 10.129], [1.812, 0.085, 2.229], [7.406, 8.122, 7.421], [3.965, 8.841, 3.653], [6.678, 4.719, 4.612], [2.071, 0.462, 4.989], [10.6, 6.431, 8.313], [10.447, 2.127, 1.498], [2.433, 2.657, 1.513], [10.268, 6.788, 0.247], [1.657, 5.59, 1.594], [0.347, 4.052, 9.949], [3.899, 7.819, 1.156], [3.206, 5.921, 7.266], [4.829, 8.939, 8.877], [0.532, 0.501, 10.429], [1.148, 4.004, 6.672], [7.141, 9.665, 2.594], [9.446, 1.147, 9.007], [7.067, 8.936, 10.512], [9.807, 9.261, 8.719]], "Sn": [[6.209, 0.489, 2.423], [0.202, 10.798, 8.398], [10.582, 2.265, 10.331]]}}, "structure_relaxed_by_dft": {"cubic_cell_side_angstrom": 10.949, "positions_angstrom": {"In": [[5.372, 4.094, 3.046], [3.111, 8.046, 7.868], [3.394, 1.699, 8.243], [1.579, 5.005, 8.475], [6.377, 7.421, 9.074], [0.286, 7.956, 9.739], [3.745, 10.093, 5.351], [5.696, 6.662, 5.689], [8.41, 7.826, 0.795], [9.346, 7.552, 7.043], [10.709, 4.695, 5.082], [4.756, 4.633, 8.369], [5.595, 8.177, 2.494], [2.921, 4.485, 5.466], [5.357, 1.936, 5.591], [8.674, 1.089, 5.241], [0.531, 9.817, 4.883], [2.879, 9.413, 1.861], [8.39, 9.07, 4.154], [0.878, 3.752, 2.213], [8.333, 2.54, 1.734], [6.266, 9.926, 7.212], [2.889, 1.598, 3.293], [3.24, 6.083, 0.289], [8.046, 5.843, 3.409], [9.488, 5.151, 9.686], [8.468, 10.466, 10.132], [7.526, 2.324, 8.896], [2.629, 7.354, 4.329], [7.831, 4.245, 6.367], [5.325, 10.362, 10.309], [0.121, 6.762, 2.291], [10.755, 10.929, 1.723], [0.731, 1.964, 5.967], [6.437, 5.071, 0.232], [4.085, 2.758, 0.232]], "O": [[8.684, 3.932, 8.188], [1.405, 5.763, 4.504], [10.103, 4.873, 2.971], [1.565, 9.328, 8.702], [4.159, 3.163, 6.924], [4.805, 0.53, 4.035], [7.312, 4.291, 2.023], [7.139, 2.218, 6.597], [6.868, 7.516, 4.251], [10.518, 0.194, 6.426], [1.229, 8.41, 3.026], [4.973, 6.117, 9.884], [7.514, 1.669, 3.517], [4.073, 3.097, 4.321], [6.809, 0.247, 8.906], [9.995, 8.463, 5.373], [4.786, 8.474, 6.347], [9.192, 7.541, 2.766], [5.286, 2.212, 1.895], [7.544, 0.813, 0.745], [9.917, 10.734, 3.684], [6.765, 6.738, 1.627], [4.03, 1.006, 10.03], [9.784, 9.513, 0.568], [4.549, 4.695, 1.202], [7.441, 10.416, 5.555], [6.313, 5.582, 7.346], [5.942, 3.416, 9.805], [2.108, 6.799, 9.587], [4.575, 0.377, 6.892], [3.113, 3.749, 9.439], [1.391, 1.434, 7.932], [4.198, 5.915, 4.374], [1.33, 2.994, 4.155], [2.124, 8.699, 5.91], [8.782, 3.269, 10.707], [9.717, 2.863, 5.497], [4.809, 10.332, 1.366], [9.037, 5.832, 5.627], [7.827, 6.281, 10.127], [1.781, 0.069, 2.265], [7.402, 8.131, 7.428], [3.951, 8.847, 3.643], [6.67, 4.689, 4.639], [2.064, 0.458, 5.018], [10.605, 6.424, 8.298], [10.441, 2.129, 1.518], [2.448, 2.634, 1.518], [10.268, 6.786, 0.23], [1.655, 5.579, 1.558], [0.351, 4.041, 9.935], [3.894, 7.82, 1.145], [3.242, 5.922, 7.24], [4.811, 8.936, 8.875], [0.521, 0.498, 10.436], [1.164, 4.005, 6.666], [7.108, 9.648, 2.596], [9.436, 1.159, 9.014], [7.044, 8.933, 10.523], [9.792, 9.263, 8.715]], "Sn": [[6.204, 0.489, 2.416], [0.187, 10.811, 8.4], [10.564, 2.269, 10.354]]}}, "run_times": ["r²SCAN response to a field in our DFT code, 4 runs (99 to 101 atoms): 30 to 35 s each on one H100."]}